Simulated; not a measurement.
{"material": "amorphous Al₀.₅Ga₀.₅O₁.₀₉N₀.₂₇ on Ge", "family": "amorphous insulators on silicon, germanium and other cubic channels", "design": {"channel": "Ge", "host": "Al", "guest": "Ga", "share": 0.5, "nitrogen": 0.2}, "what": "one periodic stack of amorphous Al₀.₅Ga₀.₅O₁.₀₉N₀.₂₇ and Ge(001), with two interfaces", "formula": "Al34Ga34Ge88N22O85", "method": "A stack is periodic, with two abrupt interfaces on Ge(001), and has no native oxide, interlayer, hydrogen or fixed charge. The insulator has just enough extra anions to take the electrons of the faces' cut bonds. The insulator was melted and quenched between the faces by the learned potential PET-MAD, with every mass set to 25 u, under restraints that keep the channel whole, its back bonds free of anions, the anions apart and the film unpolarised. Then r²SCAN relaxed it for up to about eight steps at one k-point, with the channel's inner planes held, and lined up the two sides by the potentials at their atoms. The insulator's edges are medians over 6 cells of the glass alone, which PET-MAD quenched and r²SCAN relaxed. They are from PBE0 with 1/ε∞ of exact exchange, in one snapshot of PET-MAD's zero-point and 300 K vibrations. The channel's edges are HSE06's at r²SCAN's lattice, with the valence edge raised as spin–orbit coupling raises r²SCAN's. The code is our DFT code, but for the channel's lattice and spin–orbit shift and the glass's ε∞, which are VASP's.", "check_against_measurements": {"summary": "This method failed its check, against internal photoemission from one group on 12 channels and photoemission from seven groups on silicon. Between channels, a change in the insulator's conduction edge over the channel's valence edge was 0.68 eV off (root mean square), where 0.5 was allowed and predicting no change gives 0.70. A change of insulator was 0.69 eV off for electrons, against 0.64, and 0.87 for holes, against 0.92. Without silica, both were about twice as far off as predicting no change. Against internal photoemission, the conduction edges of insulators other than silica lay 0.5 eV too low on silicon, on average, and 0.5 eV too high on germanium. Barriers for holes were 0.7 eV too high on average, and Al₂O₃'s and HfO₂'s on silicon 0.9 to 2.3 eV too high. Nine of the alloy channels weren't compared, SiGe among them. The channel's gap, which the barrier for electrons subtracts, is unchecked, as are the density, the permittivity and the bonds.", "properties": {}}, "caveats": ["The potential feels no long-range field, and it sets where the ions near the interface end up, and so the interface's dipole. Melting eight pairs again in r²SCAN moved their mean barriers by up to 0.7 eV, and the standard errors leave that out.", "A stack has a gap if r²SCAN gives it over 0.3 eV at its one k-point. The others are averaged in, and the mean is unsound if they are the majority.", "By our own rule, a cell is partly crystallised if its cations' strongest Bragg peak is over half a perfect crystal's. Glassy ones have 0.15 to 0.4 of it, and some lie between.", "The hybrid's gaps of these glasses can miss those of real films by about 2 eV either way. Silica's is 9.9 eV against a measured 8.9 (Afanas'ev and Stesmans, 2000)."], "against_photoemission": "This very pair wasn't compared. In the check's Al₂O₃ on Ge, the insulator's conduction edge over the channel's valence edge is 0.58 eV above one group's measured value, and the barrier for holes is 0.48 eV above what follows from that group's gap of the insulator. Nitrogen moves the valence edge, and this design may miss by another amount.", "this_stack": {"electron_barrier_ev": 1.065, "hole_barrier_ev": 3.178, "r2scan_gap_at_one_k_point_ev": 0.434}, "mean_of_all_stacks": {"electron_barrier_ev": 0.91, "hole_barrier_ev": 3.332, "percent_with_a_gap": 70.0}, "partly_crystallised": false, "strongest_bragg_peak_of_the_cations": 0.192, "mean_atom_of_the_channel_faces": {"bonds_to_insulator_anions": 2.0, "bonds_to_insulator_cations": 0.188, "bonds_along_the_face": 0.0, "share_with_under_four_bonds": 0.0}, "largest_force_left_ev_angstrom": 0.129, "quench_ps": 14.1, "structure_from_learned_potential": {"lattice_angstrom": [[11.361, 0.0, 0.0], [0.0, 11.361, 0.0], [0.0, 0.0, 32.485]], "sites_fractional": [["Ge", 0.0252, 0.9966, 0.4389], ["Ge", 0.2348, 0.1937, 0.4437], ["Ge", 0.9927, 0.4947, 0.4329], ["Ge", 0.2745, 0.7784, 0.4405], ["Ge", 0.4986, 0.9701, 0.4444], ["Ge", 0.7842, 0.2744, 0.4524], ["Ge", 0.5078, 0.5024, 0.4432], ["Ge", 0.7152, 0.7285, 0.438], ["Ge", 0.1344, 0.3596, 0.3985], ["Ge", 0.3846, 0.1124, 0.3971], ["Ge", 0.1369, 0.8766, 0.3908], ["Ge", 0.3732, 0.6198, 0.3984], ["Ge", 0.6291, 0.3638, 0.4011], ["Ge", 0.8812, 0.1255, 0.4018], ["Ge", 0.6223, 0.8727, 0.393], ["Ge", 0.8733, 0.6343, 0.3937], ["Ge", 0.9988, 0.2486, 0.3527], ["Ge", 0.2576, 0.0028, 0.349], ["Ge", 0.0028, 0.7536, 0.3501], ["Ge", 0.2492, 0.4964, 0.353], ["Ge", 0.5024, 0.2484, 0.3535], ["Ge", 0.7539, 0.0035, 0.3536], ["Ge", 0.4951, 0.7452, 0.351], ["Ge", 0.7472, 0.4968, 0.3529], ["Ge", 0.125, 0.125, 0.306], ["Ge", 0.375, 0.375, 0.306], ["Ge", 0.125, 0.625, 0.306], ["Ge", 0.375, 0.875, 0.306], ["Ge", 0.625, 0.125, 0.306], ["Ge", 0.875, 0.375, 0.306], ["Ge", 0.625, 0.625, 0.306], ["Ge", 0.875, 0.875, 0.306], ["Ge", 0.0, 0.0, 0.2623], ["Ge", 0.25, 0.25, 0.2623], ["Ge", 0.0, 0.5, 0.2623], ["Ge", 0.25, 0.75, 0.2623], ["Ge", 0.5, 0.0, 0.2623], ["Ge", 0.75, 0.25, 0.2623], ["Ge", 0.5, 0.5, 0.2623], ["Ge", 0.75, 0.75, 0.2623], ["Ge", 0.125, 0.375, 0.2186], ["Ge", 0.375, 0.125, 0.2186], ["Ge", 0.125, 0.875, 0.2186], ["Ge", 0.375, 0.625, 0.2186], ["Ge", 0.625, 0.375, 0.2186], ["Ge", 0.875, 0.125, 0.2186], ["Ge", 0.625, 0.875, 0.2186], ["Ge", 0.875, 0.625, 0.2186], ["Ge", 0.0, 0.25, 0.1749], ["Ge", 0.25, 0.0, 0.1749], ["Ge", 0.0, 0.75, 0.1749], ["Ge", 0.25, 0.5, 0.1749], ["Ge", 0.5, 0.25, 0.1749], ["Ge", 0.75, 0.0, 0.1749], ["Ge", 0.5, 0.75, 0.1749], ["Ge", 0.75, 0.5, 0.1749], ["Ge", 0.125, 0.125, 0.1311], ["Ge", 0.375, 0.375, 0.1311], ["Ge", 0.125, 0.625, 0.1311], ["Ge", 0.375, 0.875, 0.1311], ["Ge", 0.625, 0.125, 0.1311], ["Ge", 0.875, 0.375, 0.1311], ["Ge", 0.625, 0.625, 0.1311], ["Ge", 0.875, 0.875, 0.1311], ["Ge", 0.0017, 0.0029, 0.0877], ["Ge", 0.2534, 0.2534, 0.0843], ["Ge", 0.9964, 0.5025, 0.0856], ["Ge", 0.2479, 0.7577, 0.0862], ["Ge", 0.493, 0.0093, 0.0874], ["Ge", 0.7568, 0.251, 0.0876], ["Ge", 0.4963, 0.5033, 0.0866], ["Ge", 0.7536, 0.7483, 0.0897], ["Ge", 0.1269, 0.3831, 0.0421], ["Ge", 0.3843, 0.1362, 0.037], ["Ge", 0.1327, 0.8955, 0.0416], ["Ge", 0.3718, 0.6329, 0.0431], ["Ge", 0.633, 0.3812, 0.0461], ["Ge", 0.8936, 0.1366, 0.044], ["Ge", 0.6331, 0.8847, 0.0527], ["Ge", 0.8745, 0.6361, 0.0418], ["Ge", 0.0297, 0.2439, 0.9955], ["Ge", 0.2359, 0.0383, 0.9918], ["Ge", 0.0125, 0.7596, 0.002], ["Ge", 0.2249, 0.5329, 0.999], ["Ge", 0.5499, 0.2416, 0.9975], ["Ge", 0.7489, 0.0151, 0.0094], ["Ge", 0.5162, 0.7633, 0.0089], ["Ge", 0.7233, 0.5317, 0.0007], ["O", 0.1991, 0.7655, 0.4883], ["O", 0.793, 0.9648, 0.9599], ["O", 0.443, 0.4564, 0.4903], ["O", 0.7649, 0.5896, 0.7634], ["Ga", 0.5029, 0.0376, 0.8418], ["O", 0.5706, 0.3993, 0.7326], ["N", 0.3965, 0.9837, 0.7908], ["O", 0.7659, 0.7222, 0.9191], ["Ga", 0.721, 0.4342, 0.75], ["Al", 0.6221, 0.8843, 0.5288], ["Al", 0.54, 0.0445, 0.6066], ["O", 0.7878, 0.9625, 0.8886], ["Ga", 0.7449, 0.9235, 0.8377], ["O", 0.0031, 0.0177, 0.5476], ["Al", 0.0581, 0.8344, 0.8274], ["O", 0.9292, 0.6107, 0.6165], ["N", 0.5212, 0.8344, 0.9591], ["Ga", 0.2705, 0.6088, 0.6136], ["N", 0.9526, 0.8888, 0.4715], ["Al", 0.2486, 0.1086, 0.6046], ["Al", 0.2713, 0.8563, 0.598], ["O", 0.8512, 0.4416, 0.7139], ["Al", 0.8209, 0.2643, 0.6407], ["Ga", 0.2492, 0.9027, 0.894], ["O", 0.5457, 0.4525, 0.5887], ["Al", 0.5268, 0.7554, 0.5958], ["Al", 0.3857, 0.8295, 0.766], ["N", 0.6548, 0.9971, 0.6428], ["O", 0.1192, 0.6481, 0.0], ["Ga", 0.0115, 0.1522, 0.5898], ["N", 0.7868, 0.3875, 0.6052], ["Al", 0.8688, 0.9206, 0.7694], ["Ga", 0.7412, 0.2284, 0.5626], ["O", 0.6105, 0.6411, 0.9869], ["Ga", 0.4591, 0.9575, 0.9295], ["Al", 0.1082, 0.5193, 0.526], ["Al", 0.1308, 0.4257, 0.7847], ["Al", 0.0881, 0.2256, 0.842], ["O", 0.4799, 0.7303, 0.7318], ["Al", 0.9029, 0.9116, 0.5254], ["O", 0.0748, 0.3226, 0.8927], ["N", 0.255, 0.5304, 0.7737], ["Ga", 0.1976, 0.4264, 0.9029], ["O", 0.9885, 0.5847, 0.915], ["Ga", 0.6084, 0.7236, 0.6957], ["Al", 0.0461, 0.9126, 0.6389], ["O", 0.3253, 0.431, 0.7051], ["O", 0.6428, 0.1135, 0.9841], ["Al", 0.4978, 0.3121, 0.5965], ["O", 0.3617, 0.7305, 0.5913], ["O", 0.7397, 0.3737, 0.8045], ["O", 0.7105, 0.2505, 0.6781], ["O", 0.0162, 0.8623, 0.7749], ["O", 0.2762, 0.4518, 0.6181], ["O", 0.8427, 0.4172, 0.8884], ["O", 0.9348, 0.2984, 0.9587], ["O", 0.0277, 0.8827, 0.6925], ["Ga", 0.6035, 0.7117, 0.9312], ["O", 0.792, 0.809, 0.7991], ["Ga", 0.0259, 0.7045, 0.5834], ["Al", 0.0991, 0.7934, 0.7302], ["Ga", 0.1541, 0.0504, 0.5255], ["O", 0.5579, 0.0585, 0.9016], ["Al", 0.6883, 0.3618, 0.9206], ["Ga", 0.7855, 0.9878, 0.607], ["O", 0.2468, 0.2437, 0.633], ["O", 0.7304, 0.7795, 0.492], ["O", 0.1629, 0.182, 0.563], ["Ga", 0.0684, 0.7015, 0.8933], ["N", 0.457, 0.4101, 0.8199], ["O", 0.3832, 0.1505, 0.8448], ["Al", 0.2529, 0.6287, 0.8189], ["N", 0.7893, 0.9756, 0.7229], ["O", 0.1151, 0.6913, 0.8337], ["Ga", 0.8927, 0.6038, 0.7213], ["Al", 0.3518, 0.3547, 0.5147], ["N", 0.7638, 0.2797, 0.5101], ["N", 0.7788, 0.7127, 0.6892], ["O", 0.7668, 0.224, 0.9122], ["O", 0.1243, 0.8084, 0.6092], ["Al", 0.6836, 0.5079, 0.5886], ["O", 0.4081, 0.8906, 0.8775], ["N", 0.2995, 0.0122, 0.938], ["O", 0.5045, 0.7444, 0.6525], ["O", 0.2581, 0.8069, 0.7341], ["O", 0.8506, 0.2251, 0.7567], ["O", 0.0575, 0.5833, 0.4779], ["O", 0.1377, 0.1324, 0.7925], ["N", 0.4866, 0.6518, 0.8933], ["Ga", 0.8332, 0.4325, 0.5117], ["Al", 0.8377, 0.5754, 0.9055], ["O", 0.31, 0.3045, 0.897], ["Ga", 0.8663, 0.4519, 0.833], ["Ga", 0.2567, 0.0491, 0.8196], ["Ga", 0.9596, 0.3186, 0.7228], ["O", 0.9712, 0.8278, 0.874], ["Al", 0.3684, 0.7733, 0.6852], ["O", 0.1605, 0.1145, 0.871], ["Al", 0.526, 0.5317, 0.8543], ["Ga", 0.3304, 0.628, 0.9133], ["O", 0.5676, 0.7332, 0.5428], ["O", 0.2735, 0.6485, 0.6709], ["O", 0.5889, 0.8928, 0.8357], ["Al", 0.8114, 0.7075, 0.6308], ["Ga", 0.8084, 0.186, 0.8107], ["O", 0.9283, 0.2279, 0.8476], ["Ga", 0.4266, 0.1073, 0.7527], ["O", 0.2154, 0.7529, 0.9131], ["O", 0.5342, 0.9133, 0.5776], ["Ga", 0.0395, 0.753, 0.4848], ["O", 0.9244, 0.2146, 0.6797], ["O", 0.3874, 0.8699, 0.4603], ["O", 0.3964, 0.0735, 0.6278], ["O", 0.1033, 0.0525, 0.627], ["O", 0.6128, 0.4182, 0.8771], ["Al", 0.3256, 0.3558, 0.6582], ["O", 0.1477, 0.6047, 0.5708], ["O", 0.7332, 0.5411, 0.5373], ["N", 0.137, 0.0836, 0.4693], ["N", 0.0528, 0.639, 0.7234], ["O", 0.8151, 0.6017, 0.8494], ["Al", 0.3415, 0.3017, 0.8413], ["N", 0.1489, 0.1612, 0.9707], ["N", 0.1123, 0.343, 0.7359], ["O", 0.9658, 0.4776, 0.5417], ["O", 0.2866, 0.1012, 0.7135], ["O", 0.6801, 0.6587, 0.6087], ["O", 0.8392, 0.025, 0.8075], ["O", 0.194, 0.335, 0.8246], ["Ga", 0.7089, 0.0762, 0.9225], ["Al", 0.4873, 0.7704, 0.8483], ["Ga", 0.5955, 0.3189, 0.8293], ["O", 0.7464, 0.4953, 0.9474], ["O", 0.5728, 0.985, 0.4915], ["O", 0.2597, 0.9829, 0.5671], ["O", 0.5681, 0.321, 0.9525], ["Al", 0.9213, 0.2893, 0.9039], ["O", 0.9822, 0.8133, 0.9527], ["Al", 0.7369, 0.6668, 0.8088], ["Ga", 0.8541, 0.871, 0.685], ["Ga", 0.7984, 0.1407, 0.7116], ["O", 0.5899, 0.6523, 0.8248], ["N", 0.5642, 0.1405, 0.7254], ["Ga", 0.9395, 0.4467, 0.5966], ["O", 0.3719, 0.2954, 0.5657], ["N", 0.2659, 0.5114, 0.947], ["O", 0.2719, 0.5446, 0.8658], ["O", 0.9904, 0.453, 0.8016], ["Ga", 0.6073, 0.0047, 0.6964], ["O", 0.4553, 0.9301, 0.7035], ["Al", 0.5676, 0.2781, 0.6959], ["O", 0.2106, 0.4092, 0.532], ["N", 0.8857, 0.8628, 0.6272], ["Ga", 0.2011, 0.209, 0.7453], ["O", 0.3689, 0.7379, 0.8126], ["Ga", 0.3919, 0.4205, 0.7612], ["Ga", 0.2034, 0.5538, 0.7159], ["O", 0.6442, 0.1645, 0.8275], ["O", 0.7636, 0.9379, 0.5505], ["O", 0.5901, 0.1857, 0.5853], ["O", 0.9602, 0.7649, 0.5378], ["Ga", 0.23, 0.1706, 0.9177], ["Al", 0.2107, 0.3329, 0.5845], ["Al", 0.654, 0.6487, 0.5108], ["N", 0.8457, 0.1471, 0.6004], ["N", 0.8796, 0.4081, 0.4573], ["Al", 0.3499, 0.0129, 0.6756], ["O", 0.4747, 0.3079, 0.6529], ["O", 0.3523, 0.2554, 0.7679], ["N", 0.618, 0.6102, 0.4586], ["O", 0.29, 0.8854, 0.6526], ["Al", 0.8637, 0.855, 0.9199], ["O", 0.0496, 0.3309, 0.6029], ["O", 0.3241, 0.2336, 0.4847], ["O", 0.1851, 0.9128, 0.8415]]}, "structure_after_r2scan": {"lattice_angstrom": [[11.361, 0.0, 0.0], [0.0, 11.361, 0.0], [0.0, 0.0, 32.485]], "sites_fractional": [["Ge", 0.0189, 0.9924, 0.4353], ["Ge", 0.2283, 0.1908, 0.4405], ["Ge", 0.9855, 0.4881, 0.4302], ["Ge", 0.2661, 0.7735, 0.4358], ["Ge", 0.4924, 0.9655, 0.4401], ["Ge", 0.7762, 0.269, 0.4477], ["Ge", 0.5016, 0.499, 0.4393], ["Ge", 0.7125, 0.7223, 0.4344], ["Ge", 0.1298, 0.3575, 0.3975], ["Ge", 0.3798, 0.1115, 0.3957], ["Ge", 0.1317, 0.8754, 0.3881], ["Ge", 0.3683, 0.6165, 0.3963], ["Ge", 0.623, 0.3601, 0.3992], ["Ge", 0.8778, 0.1224, 0.4], ["Ge", 0.6217, 0.8696, 0.391], ["Ge", 0.8723, 0.6304, 0.3921], ["Ge", 0.9963, 0.2466, 0.3515], ["Ge", 0.2559, 0.001, 0.3475], ["Ge", 0.9997, 0.7506, 0.3484], ["Ge", 0.2457, 0.4934, 0.3514], ["Ge", 0.499, 0.246, 0.3515], ["Ge", 0.7519, 0.0016, 0.3518], ["Ge", 0.4927, 0.7432, 0.3499], ["Ge", 0.7441, 0.4938, 0.3518], ["Ge", 0.125, 0.125, 0.306], ["Ge", 0.375, 0.375, 0.306], ["Ge", 0.125, 0.625, 0.306], ["Ge", 0.375, 0.875, 0.306], ["Ge", 0.625, 0.125, 0.306], ["Ge", 0.875, 0.375, 0.306], ["Ge", 0.625, 0.625, 0.306], ["Ge", 0.875, 0.875, 0.306], ["Ge", 0.0, 0.0, 0.2623], ["Ge", 0.25, 0.25, 0.2623], ["Ge", 0.0, 0.5, 0.2623], ["Ge", 0.25, 0.75, 0.2623], ["Ge", 0.5, 0.0, 0.2623], ["Ge", 0.75, 0.25, 0.2623], ["Ge", 0.5, 0.5, 0.2623], ["Ge", 0.75, 0.75, 0.2623], ["Ge", 0.125, 0.375, 0.2186], ["Ge", 0.375, 0.125, 0.2186], ["Ge", 0.125, 0.875, 0.2186], ["Ge", 0.375, 0.625, 0.2186], ["Ge", 0.625, 0.375, 0.2186], ["Ge", 0.875, 0.125, 0.2186], ["Ge", 0.625, 0.875, 0.2186], ["Ge", 0.875, 0.625, 0.2186], ["Ge", 0.0, 0.25, 0.1749], ["Ge", 0.25, 0.0, 0.1749], ["Ge", 0.0, 0.75, 0.1749], ["Ge", 0.25, 0.5, 0.1749], ["Ge", 0.5, 0.25, 0.1749], ["Ge", 0.75, 0.0, 0.1749], ["Ge", 0.5, 0.75, 0.1749], ["Ge", 0.75, 0.5, 0.1749], ["Ge", 0.125, 0.125, 0.1311], ["Ge", 0.375, 0.375, 0.1311], ["Ge", 0.125, 0.625, 0.1311], ["Ge", 0.375, 0.875, 0.1311], ["Ge", 0.625, 0.125, 0.1311], ["Ge", 0.875, 0.375, 0.1311], ["Ge", 0.625, 0.625, 0.1311], ["Ge", 0.875, 0.875, 0.1311], ["Ge", 0.9998, 0.003, 0.0876], ["Ge", 0.2508, 0.2544, 0.0833], ["Ge", 0.9955, 0.5004, 0.0855], ["Ge", 0.2476, 0.756, 0.0859], ["Ge", 0.4933, 0.0079, 0.0869], ["Ge", 0.7555, 0.251, 0.087], ["Ge", 0.4944, 0.5028, 0.0859], ["Ge", 0.7515, 0.7483, 0.0893], ["Ge", 0.1185, 0.3796, 0.0393], ["Ge", 0.3778, 0.13, 0.0355], ["Ge", 0.129, 0.8924, 0.0411], ["Ge", 0.3642, 0.6278, 0.0407], ["Ge", 0.6267, 0.3751, 0.0443], ["Ge", 0.8865, 0.1309, 0.0422], ["Ge", 0.6267, 0.8778, 0.0504], ["Ge", 0.8654, 0.6268, 0.0413], ["Ge", 0.0194, 0.2366, 0.9931], ["Ge", 0.2287, 0.0326, 0.9897], ["Ge", 0.0058, 0.7518, 0.005], ["Ge", 0.213, 0.5315, 0.9958], ["Ge", 0.5428, 0.2341, 0.9956], ["Ge", 0.7412, 0.0082, 0.007], ["Ge", 0.5096, 0.7557, 0.0064], ["Ge", 0.7148, 0.5231, 0.9979], ["O", 0.1918, 0.7611, 0.4837], ["O", 0.783, 0.9564, 0.957], ["O", 0.4332, 0.4537, 0.486], ["O", 0.7524, 0.5784, 0.7601], ["Ga", 0.4828, 0.0212, 0.8395], ["O", 0.5576, 0.3887, 0.7285], ["N", 0.3792, 0.9695, 0.787], ["O", 0.7528, 0.7108, 0.9155], ["Ga", 0.7072, 0.4233, 0.747], ["Al", 0.6114, 0.8777, 0.5256], ["Al", 0.5266, 0.0367, 0.603], ["O", 0.7732, 0.9503, 0.8855], ["Ga", 0.7275, 0.9133, 0.8348], ["O", 0.9901, 0.0131, 0.5422], ["Al", 0.0439, 0.8071, 0.8271], ["O", 0.9156, 0.6005, 0.6118], ["N", 0.5095, 0.8217, 0.9556], ["Ga", 0.2591, 0.599, 0.61], ["N", 0.9453, 0.8832, 0.4673], ["Al", 0.2341, 0.0973, 0.6011], ["Al", 0.259, 0.8459, 0.5942], ["O", 0.8365, 0.4295, 0.7101], ["Al", 0.8062, 0.254, 0.6373], ["Ga", 0.2352, 0.8944, 0.8911], ["O", 0.5339, 0.4441, 0.5845], ["Al", 0.5148, 0.7464, 0.5918], ["Al", 0.3707, 0.8152, 0.7631], ["N", 0.6419, 0.9895, 0.6389], ["O", 0.1106, 0.6507, 0.9851], ["Ga", 0.9981, 0.1422, 0.5858], ["N", 0.7741, 0.3764, 0.6004], ["Al", 0.8539, 0.9092, 0.7673], ["Ga", 0.73, 0.2209, 0.5585], ["O", 0.6019, 0.6318, 0.9841], ["Ga", 0.4461, 0.9453, 0.9269], ["Al", 0.0965, 0.5117, 0.5227], ["Al", 0.1166, 0.4129, 0.7807], ["Al", 0.0744, 0.2124, 0.8389], ["O", 0.4664, 0.7184, 0.7277], ["Al", 0.8909, 0.9033, 0.5211], ["O", 0.0611, 0.3111, 0.889], ["N", 0.2446, 0.5141, 0.7694], ["Ga", 0.1825, 0.4169, 0.8995], ["O", 0.9762, 0.5687, 0.913], ["Ga", 0.596, 0.7099, 0.6922], ["Al", 0.0352, 0.9014, 0.637], ["O", 0.3119, 0.4196, 0.7008], ["O", 0.6345, 0.1051, 0.9811], ["Al", 0.4857, 0.304, 0.5928], ["O", 0.35, 0.7203, 0.5869], ["O", 0.7252, 0.3628, 0.8014], ["O", 0.6946, 0.2375, 0.6739], ["O", 0.9989, 0.8504, 0.7735], ["O", 0.2613, 0.4419, 0.6141], ["O", 0.8304, 0.4059, 0.8849], ["O", 0.9231, 0.2847, 0.9555], ["O", 0.0154, 0.8701, 0.6905], ["Ga", 0.5903, 0.6979, 0.9281], ["O", 0.7755, 0.7977, 0.7966], ["Ga", 0.0134, 0.6962, 0.58], ["Al", 0.0845, 0.7809, 0.73], ["Ga", 0.1428, 0.0429, 0.5214], ["O", 0.5446, 0.0456, 0.8984], ["Al", 0.6762, 0.3511, 0.9177], ["Ga", 0.774, 0.9782, 0.604], ["O", 0.2336, 0.2337, 0.6285], ["O", 0.7245, 0.773, 0.4886], ["O", 0.1523, 0.172, 0.559], ["Ga", 0.049, 0.7053, 0.9149], ["N", 0.4435, 0.3957, 0.8166], ["O", 0.3668, 0.1369, 0.8406], ["Al", 0.2395, 0.6154, 0.8141], ["N", 0.7742, 0.9628, 0.7195], ["O", 0.1013, 0.6727, 0.8172], ["Ga", 0.881, 0.5901, 0.7186], ["Al", 0.3427, 0.352, 0.5112], ["N", 0.7534, 0.2723, 0.5055], ["N", 0.7658, 0.6996, 0.6855], ["O", 0.7537, 0.213, 0.9086], ["O", 0.1117, 0.7995, 0.6058], ["Al", 0.6714, 0.4995, 0.5846], ["O", 0.394, 0.8802, 0.8741], ["N", 0.2879, 0.0027, 0.9353], ["O", 0.4938, 0.7324, 0.6486], ["O", 0.2449, 0.7934, 0.7305], ["O", 0.8332, 0.2131, 0.7532], ["O", 0.05, 0.5768, 0.4745], ["O", 0.1223, 0.1186, 0.7893], ["N", 0.4731, 0.6405, 0.8898], ["Ga", 0.8207, 0.4262, 0.5075], ["Al", 0.8263, 0.5641, 0.902], ["O", 0.2946, 0.2935, 0.8932], ["Ga", 0.8544, 0.4398, 0.8295], ["Ga", 0.2384, 0.0317, 0.8163], ["Ga", 0.9446, 0.3065, 0.7208], ["O", 0.9645, 0.8084, 0.8761], ["Al", 0.3573, 0.7637, 0.6819], ["O", 0.1466, 0.1016, 0.8682], ["Al", 0.511, 0.5182, 0.8512], ["Ga", 0.3172, 0.6158, 0.9096], ["O", 0.5571, 0.7266, 0.5385], ["O", 0.2647, 0.6383, 0.6668], ["O", 0.5727, 0.8796, 0.8318], ["Al", 0.7991, 0.6968, 0.6276], ["Ga", 0.7934, 0.175, 0.8078], ["O", 0.9148, 0.2158, 0.8442], ["Ga", 0.4107, 0.0947, 0.7499], ["O", 0.2061, 0.7447, 0.9109], ["O", 0.5223, 0.9051, 0.5739], ["Ga", 0.0324, 0.7479, 0.4812], ["O", 0.9093, 0.2042, 0.6762], ["O", 0.3818, 0.8629, 0.4536], ["O", 0.3822, 0.0627, 0.6239], ["O", 0.0891, 0.0417, 0.6232], ["O", 0.5995, 0.4065, 0.8743], ["Al", 0.311, 0.3455, 0.6542], ["O", 0.1364, 0.5976, 0.567], ["O", 0.72, 0.533, 0.5333], ["N", 0.1308, 0.0795, 0.4653], ["N", 0.0404, 0.6273, 0.7175], ["O", 0.8036, 0.5893, 0.8459], ["Al", 0.3271, 0.2887, 0.8381], ["N", 0.1378, 0.1519, 0.9681], ["N", 0.0989, 0.3289, 0.7317], ["O", 0.9532, 0.471, 0.5376], ["O", 0.2707, 0.0868, 0.7099], ["O", 0.6684, 0.6503, 0.6044], ["O", 0.8206, 0.0145, 0.8043], ["O", 0.1795, 0.3217, 0.8207], ["Ga", 0.6947, 0.066, 0.9202], ["Al", 0.4737, 0.7572, 0.8451], ["Ga", 0.5823, 0.3067, 0.8266], ["O", 0.7345, 0.485, 0.9443], ["O", 0.5641, 0.9778, 0.4878], ["O", 0.2464, 0.972, 0.5631], ["O", 0.5562, 0.3097, 0.9495], ["Al", 0.908, 0.2777, 0.9009], ["O", 0.9642, 0.8023, 0.9538], ["Al", 0.7233, 0.6543, 0.8059], ["Ga", 0.8429, 0.8572, 0.6828], ["Ga", 0.7846, 0.1285, 0.7078], ["O", 0.5765, 0.6377, 0.8215], ["N", 0.5445, 0.1291, 0.7206], ["Ga", 0.9267, 0.4365, 0.5923], ["O", 0.3607, 0.2899, 0.5616], ["N", 0.2541, 0.4993, 0.9438], ["O", 0.258, 0.5344, 0.8621], ["O", 0.9712, 0.4318, 0.7946], ["Ga", 0.5933, 0.9939, 0.6927], ["O", 0.4427, 0.9173, 0.6988], ["Al", 0.5528, 0.2676, 0.6922], ["O", 0.1984, 0.4009, 0.5276], ["N", 0.874, 0.8525, 0.6245], ["Ga", 0.1858, 0.195, 0.742], ["O", 0.3578, 0.7238, 0.809], ["Ga", 0.3775, 0.4064, 0.7578], ["Ga", 0.1936, 0.5456, 0.7126], ["O", 0.63, 0.1532, 0.8239], ["O", 0.7528, 0.9297, 0.5472], ["O", 0.5769, 0.1774, 0.5807], ["O", 0.9529, 0.7588, 0.5338], ["Ga", 0.2158, 0.1605, 0.9149], ["Al", 0.1987, 0.3226, 0.5801], ["Al", 0.6447, 0.6432, 0.5067], ["N", 0.8328, 0.1378, 0.5965], ["N", 0.8656, 0.4065, 0.4527], ["Al", 0.3372, 0.0017, 0.6721], ["O", 0.461, 0.2986, 0.6485], ["O", 0.3372, 0.2424, 0.7638], ["N", 0.6133, 0.6057, 0.4539], ["O", 0.2783, 0.8744, 0.6486], ["Al", 0.8465, 0.8455, 0.9179], ["O", 0.037, 0.3209, 0.5972], ["O", 0.3202, 0.2308, 0.4806], ["O", 0.1678, 0.8965, 0.8394]]}, "definitions": "The barrier for holes is the channel's valence edge less the insulator's, and that for electrons is the insulator's conduction edge less the channel's. By our own rule, the glass's valence edge passes over one filled level for every 20 anions, which in oxides usually puts it 0.2 to 0.7 eV under the highest, and with nitrogen can put it further. Its conduction edge passes over up to as many empty levels that are spread over fewer than ten atoms.", "run_times": ["r²SCAN and HSE06 on the channel's crystal in our DFT code (8 atoms): 44 s on 16 vCPUs (Intel Xeon).", "melt, quench and vibrations of the glass with PET-MAD, 6 runs (128 atoms): 2,276 to 3,330 s each on 4 vCPUs (AMD EPYC).", "r²SCAN relaxation of the glass in our DFT code, 6 runs (128 atoms): 139 to 602 s each on 16 vCPUs (AMD EPYC, Intel Xeon).", "levels of the glass in our DFT code, once with HSE06 and twice with dielectric-dependent PBE0, 6 runs (128 atoms): 248 to 465 s each on 16 vCPUs (AMD EPYC, Intel Xeon).", "melt and quench of the insulator on the channel with PET-MAD, 10 runs (263 atoms): 758 to 1,492 s each on 16 vCPUs (AMD EPYC, Intel Xeon).", "r²SCAN relaxation of the stack in our DFT code, 10 runs (263 atoms): 304 to 744 s each on 16 vCPUs (AMD EPYC, Intel Xeon)."]}